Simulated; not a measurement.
{"formula": "CoTeS", "space_group": "P3m1", "property": "orbital make-up of the electronic states", "method": {"name": "r²SCAN+rVV10, with Löwdin's projections of the states", "program": "our DFT code", "known_error": "In our tests on 61 crystals, our DFT code and VASP agreed within 0.05 eV on a centre and 1 point on a share nine times in ten, but another choice of orbitals often changes a share by 10 to 60% of itself, and typically moves a centre by 0.1 eV, or by 0.3 for an early metal's d and 0.7 for a metal's p."}, "notes": ["Our DFT code projects the states on free atoms' orbitals, made orthogonal by Löwdin's method, and our own script averages over energy, so counts and shares are approximate.", "A shell's centre is the mean energy of the middle 80% of its filled states, over all its element's atoms, and its marks are the means around their 10% and 90% points. Its count includes its share of the bonds, so a formally empty shell has one too.", "Energies are from the Fermi level, and states are counted down to −12 eV, or −17 for Te 5s, Te 5p and S 3p. A shell may have gaps between its marks, so its centre is a mean and needn't be a level. Weight in a distant band can pull a mark far out, and the centre too.", "Densities of states are of both spins, and are converged to about 5%, except beside narrow peaks and in dips. Those at the Fermi level are averaged over about 0.1 eV, so beside a steep edge they take in its tail.", "The rest of the states lies in shells that aren't named, such as most elements' outer s, or in no orbital, as between the atoms. Most metals' empty p shells aren't projected on, so their neighbours' counts and shares take in part of that weight.", "These states are calculated without spin–orbit coupling, which would split Te 5p."], "structure": {"cell": {"a": 3.479, "c": 5.354}, "sites": [["Co", "1a", 0, 0, 0], ["Te", "1b", "1/3", "2/3", 0.2903], ["S", "1c", "2/3", "1/3", 0.8125]], "relaxed_in": "r²SCAN+rVV10", "starting_structure": "a calculated one from the Alexandria database"}, "values": {"filled_shells": {"Co 3d": {"electrons_per_atom": 7.8, "centre_eV": -1.92, "lower_mark_eV": -4.3, "upper_mark_eV": -0.6}, "Te 5s": {"electrons_per_atom": 1.9, "centre_eV": -11.57, "lower_mark_eV": -13.1, "upper_mark_eV": -7.0}, "Te 5p": {"electrons_per_atom": 4.0, "centre_eV": -3.48, "lower_mark_eV": -6.5, "upper_mark_eV": -0.9}, "S 3p": {"electrons_per_atom": 4.5, "centre_eV": -3.95, "lower_mark_eV": -5.9, "upper_mark_eV": -1.0}}, "states_at_the_fermi_level_per_eV_per_atom": 0.46, "mean_states_per_eV_per_atom_in_ranges_from_the_fermi_level": {"−1.5 to 0 eV": 1.14, "−0.3 to 0 eV": 0.55, "0 to 0.3 eV": 0.42, "0 to 1.5 eV": 0.5}, "shares_at_the_fermi_level_percent": {"Co 3d": 42, "S 3p": 29, "Te 5p": 25, "Te 5s": 1, "the rest": 3}, "states_at_the_fermi_level_per_eV_per_atom_of_its_element": {"Co 3d": 0.58, "Te 5s": 0.011, "Te 5p": 0.35, "S 3p": 0.4}}, "ground_state": {"method": "r²SCAN+rVV10", "program": "our DFT code", "energy_above_hull_meV_per_atom": 137, "magnetic_order": "none"}, "notes_on_the_results": {"notes": ["Within 1.5 eV of the Fermi level the density of states, per eV and atom and averaged over about 0.1 eV, is highest (2.34) at −1.25 eV. It stays above half of that from −1.43 to −1.02 eV. Within 1.5 eV of the Fermi level it is lowest (0.36) at +0.75 eV."]}, "run_times": {"this_property": ["Our DFT code, r²SCAN+rVV10 single point with density of states (3 atoms, 1,008 k-points, 5,808-point k-mesh for the density of states): 47 s on 4 vCPUs (Intel Xeon)."]}}